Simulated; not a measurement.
{"formula": "Ba2YbSbO6", "space_group": "Fm-3m", "property": "surface energy and band edges", "of": {"face": "(1 1 1)", "termination": "half a plane of Yb, with BaO3 at 1.25 Å beneath it as cut"}, "method": {"name": "r²SCAN on a slab", "program": "dft"}, "notes": ["The cut leaves half of one plane on each side, and a face that ends in a whole plane can have very different values.", "The cut breaks 19.7 Ba–O (2.96 Å) and 9.8 Yb–O (2.20 Å) bonds per nm², for the two new faces together.", "The slab is bare and stoichiometric. A learned potential (PET-OMat) chose its cut and starting positions, from which r²SCAN relaxed it, with its middle held.", "The values leave out spin–orbit coupling.", "The remaining notes are on the crystal's structure and ground state.", "r²SCAN binds trivalent Yb too weakly, by about 0.6 eV for each Yb atom beyond its usual error, and divalent YbCl₂ by 0.4, in our tests against measurement. It also puts Yb's filled 4f levels too high, which narrows the gap of a compound of divalent Yb or closes it.", "Beside the open 4f shell of trivalent Ce, Eu or Yb, the gap in r²SCAN usually opens at the 4f levels, and was 4 to 8 times too narrow in our tests on five oxides.", "With spin–orbit coupling a gap in r²SCAN is usually too narrow, so it needn't be nearer the real one than the gap without.", "r²SCAN can choose the wrong magnetic order, or give one to a crystal that really has none."], "caution": "Some of these results are doubtful; see the notes after them.", "structure": {"cell": {"a": 8.38}, "sites": [["Ba", "8c", 0.25, 0.25, 0.25], ["Yb", "4a", 0, 0, 0], ["Sb", "4b", 0.5, 0.5, 0.5], ["O", "24e", 0.2622, 0, 0]], "relaxed_in": "r²SCAN", "starting_structure": "a measured one from the Crystallography Open Database", "slab": {"atoms": 100, "thickness_A": 24.1, "surface_cell": {"a": 5.93, "b": 10.27, "gamma": 90.0}}}, "values": {"surface_energy_J_per_m2": null, "ionisation_energy_eV": null, "electron_affinity_eV": null}, "ground_state": {"method": "r²SCAN", "program": "dft", "energy_above_hull_meV_per_atom": 0, "magnetic_order": "ferromagnetic", "kind_of_order_is_decided_in_this_method": false}, "notes_on_the_results": {"notes": ["The slab, or the cell that it's set against, may not have kept the crystal's state of spins and orbitals, since the slab has under a quarter of that cell's gap. So its figures are unreliable, and none is given as a value.", "The remaining notes are on the crystal's structure and ground state.", "The magnetic order is undecided, since the lowest states are too close to rank with confidence."], "on_the_method": {"known_error": "None applies, since it gives no value."}}, "run_times": {"this_property": ["The learned potential PET-OMat, first guess at the structure, which DFT may not use (10 atoms): 9 s on 4 vCPUs (AMD EPYC).", "The learned potential PET-OMat, screening and relaxations of candidate slabs, 3 runs (at most 96 atoms): from 91 s (1 face) to 2.5 min (7 faces) on 16 vCPUs (AMD EPYC), summing to 5.6 min.", "r²SCAN single point, 9 runs (spin-polarised): from 84 s (40 atoms, 20 k-points, cell with vacuum) to 12 min (100 atoms, 60 k-points, cell with vacuum) on 16 vCPUs (AMD EPYC), summing to 37 min.", "r²SCAN single point, 2 runs (10 atoms, spin-polarised): 63 s (225 k-points) and 63 s (240 k-points) on 4 vCPUs (AMD EPYC).", "r²SCAN relaxation in a fixed cell, 8 runs (spin-polarised, cell with vacuum): from 59 s (30 atoms, 16 k-points, 5 steps) to 6.2 min (100 atoms, 28 k-points, 4 steps) on 16 vCPUs (AMD EPYC), summing to 23 min.", "r²SCAN single point with band energies, 3 runs (spin-polarised, cell with vacuum): from 3.6 min (60 atoms, 20 k-points, bands at 22 k-points) to 13 min (100 atoms, 60 k-points, bands at 18 k-points) on 16 vCPUs (AMD EPYC), summing to 26 min.", "r²SCAN single point with band energies, 2 runs (10 atoms, bands at 1 k-point, spin-polarised): 13 s (4×4×4 k-mesh) and 16 s (5×5×5 k-mesh) on 4 vCPUs (AMD EPYC).", "HSE06 single point (10 atoms, 4×4×4 k-mesh, spin-polarised): 86 s on 16 vCPUs (AMD EPYC).", "Together these used 25 vCPU-hours.", "These runs were for 3 cuts of its faces together."]}}